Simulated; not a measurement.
{"formula": "ScCoAs", "space_group": "P-62m", "property": "magnetic ground state among collinear orders", "method": {"name": "r²SCAN", "program": "dft", "known_error": "On metals of V to Ni other than oxides and halides in our tests, it told rightly whether a magnet has a net moment or is an antiferromagnet in 82 of 96, made strong magnets' net moments 14% too large on average, and gave moments to 13 of 22 that have no magnetic order. Its competing phases and elements may have used any of our builds. Put on one zero, their energies agreed within 0.13 meV per atom in nine of ten, but about one magnetic run in fifty ended in another state."}, "notes": ["The moments are spins alone, and a site's is that within a sphere whose radius is about 0.4 of its atom's shortest bond.", "r²SCAN puts the magnetic metals Cr, Fe and Co too low in energy beside many of their compounds, so one that has been made can seem unstable, most of all where that element is among its competing phases.", "Plain r²SCAN's moments in the antiferromagnetic metals that we tested were about right where the measured ones are large, but 1 to 2 μB too high where those are about 2 μB or less. Plain r²SCAN also gives moments, small or large, to many metals that have no magnetic order."], "caution": "Some of these results are doubtful; see the notes after them.", "structure": {"cell": {"a": 6.469, "c": 3.754}, "sites": [["Sc", "3f", 0.412, 0, 0], ["Co", "3g", 0.7569, 0, 0.5], ["As", "1a", 0, 0, 0], ["As", "2d", "1/3", "2/3", 0.5]], "relaxed_in": "r²SCAN", "starting_structure": "a calculated one from the Alexandria database"}, "values": {"magnetic_order": "antiferromagnetic", "kind_of_order_is_decided_in_this_method": true, "net_moment_μB_per_formula_unit": 0.0, "site_moments_μB": {"Co": [1.25, -1.25]}, "list_of_orders": [{"order": "the ground state's order (spins opposed in all of the Co–Co pairs at 3.73 Å and none at 4.34 Å)", "energy_meV_per_magnetic_atom": -22}, {"order": "spins opposed in none of the Co–Co pairs at 3.73 Å and 2/3 at 4.34 Å", "energy_meV_per_magnetic_atom": -11.8}, {"order": "spins opposed in all of the Co–Co pairs at 3.73 Å and 2/3 at 4.34 Å", "energy_meV_per_magnetic_atom": -11.0}, {"order": "parallel spins", "energy_meV_per_magnetic_atom": 0}]}, "ground_state": {"method": "r²SCAN", "program": "dft", "energy_above_hull_meV_per_atom": 123}, "notes_on_the_results": {"notes": ["By their coarse meshes of k-points, the list's energies can be several meV off.", "Spins are parallel out to 2.72 Å, and opposed in all of the Co–Co pairs at 3.75 Å and in none at 4.33 Å. The spins form alternating (001) layers, 3.8 Å apart.", "This is the lowest state found from ten collinear starts. The list's distances and energies, per Co, are from rougher runs with fewer k-points, on the structure relaxed from parallel spins. With the two compared states relaxed and with the full k-points, this state lies 24 meV per Co below parallel spins. The list leaves out the state without moments, which lies at +250."]}}